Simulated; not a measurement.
{"formula": "CrF3", "space_group": "P4/mbm", "property": "electronic permittivity and Born charges", "method": {"name": "HSE06 perturbation theory, with the ions held, on the structure from r²SCAN+U (U = 1 eV on Cr), in its magnetic order", "program": "dft", "known_error": "In our tests of HSE06 on 15 magnetic insulators, beside four in which it gave no value or didn't finish, the electronic permittivity was typically 6% from the measured one, and no crystal's mean error was much over 10%, except in two compounds of Eu, whose values were 20 and 51% too high."}, "notes": ["The indices and the reflectance, at normal incidence, hold well below the gap and above the vibrations, and the polarisability is by Clausius and Mossotti's relation. A single permittivity is a mean over directions, and the single index and the reflectance follow from the mean electronic permittivity. The principal indices are listed lowest first, and the birefringence is their spread.", "Tensors have x along a and y in the plane of a and b, and a Born tensor is that of the atom at its site's listed position, with a row for each direction of the field. An element's sites are numbered in the structure's order.", "The structure's stability wasn't tested in HSE06.", "The remaining notes are on the crystal's structure and ground state.", "In our tests on five chlorides and bromides, the gap in r²SCAN with a U was up to 1.5 eV too narrow. We have tested no fluoride, whose gap may be several eV too narrow.", "r²SCAN+U can choose the wrong magnetic order, or give one to a crystal that really has none."], "values": {"electronic_permittivity": 2.4, "refractive_index": 1.55, "principal_refractive_indices": [1.548, 1.55, 1.55], "birefringence": 0.002, "reflectance_below_the_gap": 0.046, "electronic_polarisability_Å3_per_formula_unit": 3.98, "electronic_permittivity_tensor": [[2.4, 0, 0], [0, 2.4, 0], [0, 0, 2.4]], "born_charges_e": [{"site": "Cr", "mean": 3.64, "tensor": [[3.62, -0.31, 0], [0.31, 3.62, 0], [0, 0, 3.69]]}, {"site": "F1", "mean": -1.23, "tensor": [[-0.53, 0.03, 0], [-0.03, -0.53, 0], [0, 0, -2.64]]}, {"site": "F2", "mean": -1.2, "tensor": [[-1.54, 0.96, 0], [0.96, -1.54, 0], [0, 0, -0.53]]}]}, "measured": ["Measured on CrF3 (R-3c): refractive index 1.582 (at 589 nm, greatest principal value).", "Measured on CrF3 (R-3c): refractive index 1.568 (at 589 nm, middle principal value)."], "structure": {"cell": {"a": 5.25, "c": 3.806}, "sites": [["Cr", "2a", 0, 0, 0], ["F", "2b", 0, 0, 0.5], ["F", "4g", 0.1914, 0.6914, 0]], "relaxed_in": "r²SCAN+U (U = 1 eV on Cr)", "starting_structure": "a guess, made by putting other elements into another crystal's structure, and relaxing or resizing it with learned potentials"}, "ground_state": {"method": "r²SCAN+U", "program": "dft", "energy_above_hull_meV_per_atom": 22, "magnetic_order": "antiferromagnetic"}, "notes_on_the_results": {"notes": ["The remaining notes are on the crystal's structure and ground state.", "The crystal lies 22 meV per atom above another structure of this formula, a measured one (COD 2102652) in space group R-3c."]}, "run_times": {"this_property": ["HSE06 single point (16 atoms, 18 k-points, spin-polarised): 8 s on 16 vCPUs (Intel Xeon).", "HSE06 DFPT permittivity and Born charges with their ground state (16 atoms, 18 k-points, further k-points of its own for the field's response, spin-polarised): 2.2 min on 16 vCPUs (Intel Xeon).", "Together these used 38 vCPU-minutes."]}}